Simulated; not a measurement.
{"property": "capture of carriers at a defect's level", "host": "Hf₀.₅Zr₀.₅O₂ in hafnia's polar orthorhombic form, with Hf and Zr in alternate (001) planes", "formula": "HfZrO4", "space_group": "Pc", "defect": "Al on a site of Zr next to W on a site of Hf", "symbol": "Al_Zr–W_Hf", "level": "(-1/-2)", "method": "Every value is calculated by DFT, and not measured, in our plane-wave PAW DFT code. Each is under its method's name: the screened hybrid HSE06; DD-r²SCAN, which is r²SCAN with a share of 1/ε∞ = 0.205 of unscreened exact exchange; the middle-range hybrid HISS; or plain r²SCAN, whose gap is too narrow. The cell has 144 sites, on r²SCAN's lattice, with one mean-value k-point and smooth cutoffs centred on 510 eV (HSE06 and HISS) and 540 eV (DD-r²SCAN and r²SCAN). Each charge's start came from a search of many sites, shapes and spins in r²SCAN and HSE06, on an earlier build. HSE06 relaxed those starts. To find two states that a downhill path joins, one charge's structure is then given the other charge and relaxed. Each method relaxed both states at those spins, and followed each along the line through the minima, with closed shells kept unpolarised. Lower electronic states were searched for at both minima's structures, and not at the other points. The points take a looser SCF tolerance than the default, which moved a test's energy by under 0.2 meV. Where the carrier leaves its orbital on the defect, the difference of the two curves is extended as a straight line. Levels have Kumagai and Oba's correction (Phys. Rev. B 89, 195205), and count from that method's own band edges. The ions beyond the cell are added, as a second vibration that a point charge displaces, to the relaxation energies, Huang–Rhys factors, light, barriers and cross-sections. Cross-sections follow Alkauskas, Yan and Van de Walle (Phys. Rev. B 90, 075202), on each method's anharmonic curves. All take HSE06's electron–phonon coupling with the bands within 26 meV of the edge, uncorrected for the cell's charge, and a point charge's Sommerfeld factor at HSE06's harmonic mean mass. That analysis is by our own code. There is no spin–orbit coupling, dispersion term, vibrational entropy or narrowing of the gap by vibrations.", "lab_check": {"result": "This kind missed most of the marks that were set before it was compared with measurements. Only its levels passed. The figures are HSE06's, mostly for Si, Ge and GaN, and no gate oxide or silicon nitride was checked.", "levels": "Passed in HSE06 and DD-r²SCAN, and missed in the other two. 55 of 57 were found, and missed by 0.13 eV on average (10% of the gap), and by up to 0.67. DD-r²SCAN's missed by 0.13, HISS's by 0.18 and r²SCAN's by 0.28. Differences within a host missed by 0.14 eV, which is 90% of their mean size, though those over 0.2 eV had the right sign in 93% of pairs. The only three in oxides (Ga₂O₃ and ZnO) were all about 0.4 eV too shallow (34 to 71% of their depth). HSE06's gaps of GaN and AlN are 8% too narrow, and the other hybrids' 5 to 16% too wide. Oxides' gaps may be further off.", "relaxation_energies": "Missed. 20 were too large by 0.17 eV on average (53% of the measured mean), as an offset and not a factor, and the other hybrids' were larger still. In GaN about 0.07 eV of that comes from how the measured ones are defined. Changes within a host were good to 28%, and those over 0.1 eV had the right sign in 96% of pairs. Ten phonon energies were 37% too low, largely as they leave out the ions beyond the cell.", "light": "Missed. All 16 energies were too low, by 0.45 eV on average (17%; DD-r²SCAN's missed by 12% and HISS's by 11%) and by up to 1.3 in ZnO, though changes over 0.2 eV within a host all had the right sign. Ten widths in GaN were within 11% on average, but their order was unreliable.", "cross_sections": "Missed badly. 30 of 44 got a value. The 16 that release under three times their relaxation energy were off by a median factor of 10, and by up to 10⁵. The other 14 were off by a median factor of about 6,000, and by up to 10¹⁰ or more, nearly all too low, as were all 7 at attractive centres.", "barriers": "Missed. The cross-sections' own had a value for only 11, which missed by 0.02 eV on average, or as much as their size. Of the 16 classical barriers on the curves, 8 were under 0.1 eV, and the rest were 0.12 to 2.3 eV. So a high barrier or a small cross-section here doesn't show that the real capture is slow."}, "known_error": "A random sample, of 69 levels of 25 defects, was repeated in HSE06 in a cell about twice as large, at one k-point. In gaps over 2 eV the levels moved by 0.3% of the gap on average, the relaxation energies by 1.5% of their mean and the barriers by 5% of theirs. In narrower gaps those were 1.3%, 7% and 27%, the last mostly in a few cases. Cross-sections typically moved under twofold, but at worst by over 10⁵ (in Ge). By the later, fuller set of those repeats, about one in nine distances between the minima, and one in seven Huang–Rhys factors, moved by 10% or more. Searching 26 crossings in all coordinates changed their barriers by about 20% of their mean, and lowered 5 by over 0.1 eV. In a small cell, VASP's HSE06 repeated 172 sums of the two relaxation energies to 0.3% of their mean in the wider gaps, and to 0.5% in the narrower. In one more it ended in another electronic state, and was 55% higher. A barrier that rests on an extended curve is rough. Searching 61 defects again, with three times the random moves, found a lower state at 7 of their 183 stable charges (4%).", "definitions": "Q is the mass-weighted distance along the straight line from the higher charge's minimum (x = 0) to the lower's (x = 1). A charge's relaxation energy is its energy at the other's structure above its own minimum. Its phonon energy is from the cell's curvature along Q about that minimum, and its Huang–Rhys factor counts the phonons in its relaxation. A barrier on the curves is the least classical energy at which the two states meet, with the carrier at its band's edge. Tunnelling or a crossing off the line can make a real activation energy far lower, and a repulsive centre's field adds to it. Marcus's is (released − λ)²/4λ, for the mean relaxation energy λ, where the two are within twofold. A capture is inverted if it releases more than the final charge's relaxation energy. Light's energies are vertical ones, between the level and that band's edge. They're given where they lie in the gap and both charges keep the carrier on the defect, and don't show that it glows. A width is at half height, for a Gaussian. It takes one vibration along the line for all those in the cell, and so is narrower than they would give wherever soft and stiff ones both take part. A cross-section is for direct capture by many phonons alone, into one final structure, and is the coefficient over √(3kT/m), with the density-of-states mass. It leaves out capture through excited or hydrogen-like states, other vibrations, Auger capture and light, so a real one can be far larger. The carrier is taken to be in its band, though many oxides trap holes by themselves. A host's atom between the sites, with an empty site beside it, has sometimes just swung aside by about 1 Å, with its bonds whole. A small v is a vacancy.", "notes_with_values_in_HSE06_unless_they_name_another_method": ["In this host HSE06 traps a hole with no defect, about 0.35 eV from its band's edge. So a defect binds one only by as much as its level is deeper than that.", "Some of these results are doubtful; see the notes after them."], "band_gap_eV": {"HSE06": 5.62, "DD-r²SCAN": 6.33, "HISS": 6.49, "r²SCAN": 4.47}, "level_above_valence_band_eV": {"HSE06": 4.57, "DD-r²SCAN": 4.89, "HISS": 5.18, "r²SCAN": 3.85}, "distance_between_the_minima_u½Å": {"HSE06": 4.44, "DD-r²SCAN": 4.35, "HISS": 4.21, "r²SCAN": 4.53}, "longest_move_of_an_atom_Å": {"HSE06": 0.3, "DD-r²SCAN": 0.3, "HISS": 0.3, "r²SCAN": 0.29}, "part_of_each_relaxation_energy_from_ions_beyond_the_cell_eV": 0.29, "states": [{"charge": -1, "net_spin_μB": 2, "structure_in_HSE06": "One Al lies on a 7-fold site of Zr, with 6 O at 1.90 to 2.10 Å. One W lies on a 7-fold site of Hf, with 7 O at 2.02 to 2.33 Å. Those two atoms are 3.68 Å apart.", "relaxation_energy_eV": {"HSE06": 1.27, "DD-r²SCAN": 1.32, "HISS": 1.35, "r²SCAN": 1.22}, "phonon_energy_meV": {"HSE06": 25, "DD-r²SCAN": 25, "HISS": 26, "r²SCAN": 24}, "Huang_Rhys_factor": {"HSE06": 44.0, "DD-r²SCAN": 44.0, "HISS": 44.0, "r²SCAN": 42.0}}, {"charge": -2, "net_spin_μB": 3, "structure_in_HSE06": "One Al lies 0.34 Å from a 7-fold site of Zr, with 6 O at 1.87 to 2.08 Å. One W lies 0.38 Å from a 7-fold site of Hf, with 6 O at 2.08 to 2.24 Å. Those two atoms are 3.62 Å apart.", "relaxation_is_a_rough_one_from_an_extended_curve_in": "r²SCAN", "relaxation_energy_eV": {"HSE06": 1.37, "DD-r²SCAN": 1.43, "HISS": 1.52, "r²SCAN": 1.19}, "phonon_energy_meV": {"HSE06": 22, "DD-r²SCAN": 23, "HISS": 24, "r²SCAN": 21}, "Huang_Rhys_factor": {"HSE06": 52.0, "DD-r²SCAN": 53.0, "HISS": 55.0, "r²SCAN": 47.0}}], "electron_capture": {"reaction": "Al_Zr–W_Hf(-1) + e⁻ → Al_Zr–W_Hf(-2)", "centre": "repulsive", "energy_released_eV": {"HSE06": 1.05, "DD-r²SCAN": 1.44, "HISS": 1.31, "r²SCAN": 0.62}, "barrier_rests_on_an_extended_curve_in": "r²SCAN", "barrier_on_the_curves_eV": {"HSE06": 0.02, "DD-r²SCAN": 0.0, "HISS": 0.01, "r²SCAN": 0.09}, "Marcus's_barrier_eV": {"HSE06": 0.01, "DD-r²SCAN": 0.0, "HISS": 0.0, "r²SCAN": 0.07}, "absorbed_light_that_frees_the_carrier_eV": {"HSE06": 2.33, "DD-r²SCAN": 2.76, "HISS": 2.66, "r²SCAN": 1.84}, "direct_multiphonon_cross_section_at_300_K_cm²": {"HSE06": 2.7e-19, "DD-r²SCAN": 6.3e-19, "HISS": 3.8e-19, "r²SCAN": 2.7e-20}, "its_range_among_the_hybrids_in_decades": 0.4, "in_HSE06": {"coupling_eV_per_u½Å": 0.0009, "coupling_taken_at": "Al_Zr–W_Hf(-2)", "Sommerfeld_factor_at_300_K": 0.015, "coefficient_at_300_K_cm³_per_s": 2.3e-12, "cross_section_cm²": {"150 K": 7.3e-20, "450 K": 4.6e-19}, "its_activation_energy_near_300_K_eV": 0.04}}, "hole_capture": {"reaction": "Al_Zr–W_Hf(-2) + h⁺ → Al_Zr–W_Hf(-1)", "centre": "attractive", "energy_released_eV": {"HSE06": 4.57, "DD-r²SCAN": 4.89, "HISS": 5.18, "r²SCAN": 3.85}, "barrier_rests_on_an_extended_curve_in": "HSE06, DD-r²SCAN, HISS and r²SCAN", "barrier_on_the_curves_eV": {"HSE06": "over 2.5", "DD-r²SCAN": "over 2.5", "HISS": "over 2.5"}, "Marcus's_barrier_eV": {"HSE06": 2.0, "DD-r²SCAN": 2.25, "HISS": 2.44, "r²SCAN": 1.45}, "emitted_light_eV": {"HSE06": 3.29, "DD-r²SCAN": 3.57, "HISS": 3.83, "r²SCAN": 2.63}, "its_width_at_0_K_eV": {"HSE06": 0.45, "DD-r²SCAN": 0.46, "HISS": 0.47, "r²SCAN": 0.44}, "absorbed_light_that_frees_the_carrier_eV": {"DD-r²SCAN": 6.32}, "doubts_on_the_cross_section": "In HSE06 the capture releases over three times its relaxation energy, where one vibration gives far too little, and other routes usually take over. An attractive centre often captures much faster through its hydrogen-like states.", "direct_multiphonon_cross_section_at_300_K_cm²": {"HSE06": "under 1e-24", "DD-r²SCAN": "under 1e-24", "HISS": "under 1e-24", "r²SCAN": "under 1e-24"}, "in_HSE06": {"coupling_eV_per_u½Å": 0.016, "coupling_taken_at": "Al_Zr–W_Hf(-1)", "Sommerfeld_factor_at_300_K": 18.0}}, "agreement_between_methods": {"the_level_lies": {"in the gap's upper half": "HSE06, DD-r²SCAN, HISS and r²SCAN"}, "the_lower_barrier_on_the_curves_is": {"the electron's": "HSE06, DD-r²SCAN, HISS and r²SCAN"}, "the_electron's_capture_is": {"not inverted": "HSE06, HISS and r²SCAN", "inverted": "DD-r²SCAN"}, "the_hole's_capture_is": {"inverted": "HSE06, DD-r²SCAN, HISS and r²SCAN"}, "range_of_λ_among_the_hybrids_as_percent_of_its_mean": 9}, "atoms_in_HSE06": {"orbital_that_takes_the_carrier": "By Löwdin's projections at x = 0.5 and one k-point, which can make like atoms differ, it has 68% on W1 (mostly d) and 5% on O3 (mostly p), and 2% on the half of the atoms that is furthest from the defect.", "bonds_and_near_distances_that_change_most_Å_from_-1_to_-2": ["O12–W1 2.326 → 2.885", "O10–W1 2.115 → 2.242", "O3–Al1 1.989 → 1.875", "Zr1–O12 2.238 → 2.137", "Hf1–O12 2.123 → 2.030", "Zr2–O12 2.119 → 2.030"], "columns": "atom | place at x = 0, in Å from the defect's middle | move to x = 1, in Å | moments at x = 0 and 1, in μB | Bader charges likewise", "nearest_atoms": ["Al1 | -0.29 1.27 1.30 | -0.01 0.02 0.09 | 0.00 0.01 | 2.59 2.59", "W1 | 0.29 -1.27 -1.30 | 0.20 0.10 0.15 | 1.54 2.23 | 2.50 2.05", "O1 | -0.66 0.35 2.92 | -0.01 0.03 0.10 | 0.00 0.00 | -1.48 -1.47", "O2 | -1.85 0.40 0.52 | -0.01 0.01 0.04 | 0.00 0.01 | -1.44 -1.43", "O3 | 0.73 -0.17 0.38 | -0.03 0.06 0.26 | 0.04 0.10 | -1.41 -1.44", "O4 | -0.97 2.60 -0.05 | -0.02 0.02 0.01 | 0.00 0.00 | -1.47 -1.46", "O5 | 1.17 2.29 2.25 | -0.01 0.01 0.03 | 0.00 0.00 | -1.47 -1.47", "O6 | -0.66 0.32 -2.13 | 0.04 0.01 0.00 | 0.06 0.06 | -1.33 -1.35", "O7 | -1.13 -2.27 -0.12 | 0.02 -0.01 -0.03 | 0.05 0.05 | -1.35 -1.37", "O8 | -1.38 2.68 2.42 | -0.01 -0.01 0.00 | 0.00 0.00 | -1.43 -1.44", "O9 | 1.95 -0.27 -2.13 | 0.07 0.04 -0.05 | 0.04 0.07 | -1.35 -1.35", "O10 | 1.27 -2.62 -2.60 | 0.01 -0.03 -0.04 | 0.04 0.05 | -1.35 -1.38", "O11 | 1.47 -2.62 -0.11 | 0.03 -0.06 0.05 | 0.04 0.07 | -1.36 -1.37", "O12 | -1.32 -2.29 -2.63 | -0.19 -0.18 -0.14 | 0.01 0.02 | -1.36 -1.34", "Zr1 | -0.07 -3.65 -3.90 | -0.03 0.02 0.01 | 0.01 0.01 | 2.74 2.74", "Hf1 | -2.38 -3.65 -1.39 | -0.03 -0.02 -0.01 | 0.01 0.01 | 2.78 2.77", "Zr2 | -2.69 -1.29 -3.90 | -0.03 -0.02 -0.01 | 0.01 0.01 | 2.73 2.73"]}, "curves_in_HSE06": {"columns": "x | Q in u½Å | the cell's energy in eV above its own minimum, of Al_Zr–W_Hf(-1) | of Al_Zr–W_Hf(-2). Brackets mark a point that the curve leaves out, as one charge's electrons are changing their state there or before it, and a dash one that wasn't obtained.", "points": ["-1.00 | -4.45 | 2.673 | –", "-0.80 | -3.56 | 1.463 | –", "-0.58 | -2.57 | 0.653 | –", "-0.34 | -1.51 | 0.195 | (1.385)", "0.00 | 0.00 | 0.000 | 1.080", "0.25 | 1.11 | 0.079 | 0.639", "0.50 | 2.22 | 0.290 | 0.289", "0.75 | 3.33 | 0.602 | 0.073", "1.00 | 4.44 | 0.988 | 0.000", "1.35 | 5.98 | (1.620) | 0.141", "1.71 | 7.61 | – | 0.600", "2.09 | 9.28 | – | 1.400", "2.49 | 11.04 | – | 2.600"]}, "host_crystal": {"primitive_cell_Å": ["0.0000 5.0511 0.0000", "-0.0077 0.0000 5.0781", "5.2654 0.0000 -0.0080"], "supercell_matrix": [[-2, 1, -1], [1, -2, -1], [-1, -2, 1]], "nearest_image_Å": 12.5, "means_over_directions_in_r²SCAN": {"optical_permittivity": 4.88, "static_permittivity": 23.6, "mean_longitudinal_optical_phonon_meV": 83}, "masses_of_one_band_and_valley_in_HSE06": {"electron": {"density_of_states": 1.8, "harmonic_mean": 1.8}, "hole": {"density_of_states": 2.5, "harmonic_mean": 1.7}}}, "notes_on_the_results": {"notes_with_values_in_HSE06_unless_they_name_another_method": ["This Al_Zr–W_Hf(-1) lies 0.12 eV above the lowest that was found at that charge, and so is metastable. The level between the two charges' lowest states is at 4.68 eV from the valence band's edge."]}, "run_times": ["HSE06 relaxation and search for lower electronic states in our DFT code, 4 runs (144 atoms): 36 to 47 s each on one H100.", "HSE06 in our DFT code: both charges' relaxations, the points of both curves, and the searches for lower electronic states (144 atoms): 251 s on one H100.", "HSE06 relaxation of the perfect supercell, and band edges in the primitive cell, in our DFT code (144 atoms): 24 s on one H200.", "HSE06 electron–phonon couplings with the band edges in our DFT code (144 atoms): 179 s on one H100.", "DD-r²SCAN in our DFT code: both charges' relaxations, the points of both curves, and the searches for lower electronic states (144 atoms): 343 s on one H100.", "DD-r²SCAN relaxation of the perfect supercell, and band edges in the primitive cell, in our DFT code (144 atoms): 24 s on one H200.", "HISS in our DFT code: both charges' relaxations, the points of both curves, and the searches for lower electronic states (144 atoms): 454 s on one H100.", "HISS relaxation of the perfect supercell, and band edges in the primitive cell, in our DFT code (144 atoms): 34 s on one H200.", "r²SCAN in our DFT code: both charges' relaxations, the points of both curves, and the searches for lower electronic states (144 atoms): 1,450 s on 32 vCPUs (AMD EPYC 9755).", "r²SCAN relaxation of the perfect supercell, and band edges in the primitive cell, in our DFT code (144 atoms): 17 s on 32 vCPUs (AMD EPYC)."]}